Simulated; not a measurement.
{"formula": "Ca3Mg2Ag", "space_group": "Cmmm", "property": "optical response and colour of a metal", "method": {"name": "r²SCAN", "program": "dft", "known_error": "In our tests on 21 metals, its reflectance near 633 nm missed the measured one by 4 percentage points in the median, but by 19 to 28 in copper, TiN and AuAl₂, and in an earlier test by 38 in VN."}, "notes": ["The spectrum is that of independent particles, without local fields or spin–orbit coupling. The free electrons' damping isn't calculated, but taken as 0.1 eV. The transitions between bands are smeared by 0.1 eV, and their lifetimes, which would smooth peaks and dips, are left out.", "A reflectance is a flat surface's at normal incidence, and the colour is that of its mirror reflection in daylight. They and ε are means over polarisations. The film is free-standing and has that mean ε, and the sunlight is AM1.5G. The sphere is far smaller than the wavelength, and a value for a range is a mean over photon energy. The dip is the lowest clear local minimum from 390 to 750 nm, and its place is only rough.", "The lowest plasmon is taken as the first energy at which ε₁ rises through zero with an ε₂ under 2, or under 5 if that zero is sharp. The strongest peak of energy loss can lie far higher. Over 8 eV ε₁ often grazes zero, so the plasmon can be many eV wide, and another zero could have counted. Its energy hasn't been tested against measurement."], "caution": "The crystal's structure or ground state is in some doubt; see the notes after the results.", "values": {"unscreened_plasma_energy_of_free_electrons_eV": 4.84, "least_unscreened_plasma_energy_over_polarisations_eV": 4.51, "polarisation_of_plasmon_and_onset": "none, as they are those of the mean ε", "lowest_plasmon_eV": 9.65, "interband_onset_eV": null, "reflectance_percent": {"450 nm": 56, "550 nm": 54, "633 nm": 64, "650 nm": 65}, "permittivity_at_633_nm": {"ε1": -6.8, "ε2": 6.7}, "dip_in_reflectance": {"wavelength_nm": 520, "reflectance_percent": 53}, "interband_ε2": {"0.5 eV": 34, "0.75 eV": 9.7, "1 eV": 5.1, "1.25 eV": 6.6, "1.5 eV": 8.0, "2 eV": 6.4, "3 eV": 5.2, "5 eV": 2.2}, "plasmonic_quality_−ε1/ε2_at_633_nm": 1.0, "colour_CIELAB": {"L*": 80, "a*": 6, "b*": 0, "C*": 6}, "sunlight_absorbed_by_an_opaque_piece_percent": 29, "daylight_through_a_10_nm_film_percent": 48, "width_of_hyperbolic_range_eV": 0.0, "absorption_of_a_small_sphere_in_water_um2_per_um3": {"400 to 700 nm": 39, "700 to 1350 nm": 6.7}, "mean_interband_ε2_from_800_to_2500_nm": 9.6}, "structure": {"cell": {"a": 5.4, "b": 16.285, "c": 7.922}, "sites": [["Ca", "4k", 0, 0, 0.2594], ["Ca", "8n", 0, 0.3278, 0.2705], ["Mg", "2b", 0.5, 0, 0], ["Mg", "2c", 0.5, 0, 0.5], ["Mg", "4i", 0, 0.1664, 0], ["Ag", "4j", 0, 0.1546, 0.5]], "relaxed_in": "r²SCAN", "starting_structure": "a calculated one from the Alexandria database"}, "ground_state": {"method": "r²SCAN", "program": "dft", "energy_above_hull_meV_per_atom": 54, "magnetic_order": "none"}, "notes_on_the_results": {"notes": ["The free electrons' plasma energy is 4.84 eV (5.0 along a, 4.5 along b and 5.0 along c). With the transitions between bands, the lowest plasmon lies at 9.65 eV, where the mean ε₁ rises through zero and ε₂, with the free electrons' part, is 0.26.", "Up to 8 eV, the mean ε₂ of the transitions between bands has local peaks of 8.1 at 1.5 eV and 2.8 at 5.8 eV. It is already over 1 at 0.3 eV, the lowest energy that is looked at, so no onset is given. A clear window, in which it stays under 1 just above the plasmon, is looked for only where the plasmon lies under 5 eV.", "At 633 nm, depending on the polarisation, it reflects 65% along a, 64% along b and 62% along c, a contrast of 3 points.", "Between 0.5 and 5 eV, a small sphere of it in water absorbs with its most prominent peak at 4.40 eV, where its cross-section for each volume is 131 μm² per μm³ and ε is −2.0 + 2.5i. The sphere's plasmon needs ε₁ near −3.5 and a small ε₂.", "The remaining notes are on the crystal's structure and ground state.", "Another structure of this formula, one from Alexandria in space group P4/mmm, lies 8 meV per atom below the crystal."]}, "run_times": {"this_property": ["r²SCAN single point with independent-particle optics (12 atoms, 200 k-points, 100-point k-mesh for the optics, 196 bands, k·p interpolation between the k-points): 3.8 min on 4 vCPUs (Intel Xeon)."]}}